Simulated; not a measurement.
{"formula": "TaFe2Ru", "space_group": "P4mm", "property": "orbital make-up of the electronic states", "method": {"name": "r²SCAN, with Löwdin's projections of the states", "program": "our DFT code", "known_error": "In our tests on 61 crystals, our DFT code and VASP agreed within 0.05 eV on a centre and 1 point on a share nine times in ten, but another choice of orbitals often changes a share by 10 to 60% of itself, and typically moves a centre by 0.1 eV, or by 0.3 for an early metal's d and 0.7 for a metal's p."}, "notes": ["Our DFT code projects the states on free atoms' orbitals, made orthogonal by Löwdin's method, and our own script averages over energy, so counts and shares are approximate.", "A shell's centre is the mean energy of the middle 80% of its filled states, over all its element's atoms, and its marks are the means around their 10% and 90% points. Its count includes its share of the bonds, so a formally empty shell has one too.", "Energies are from the Fermi level, and states are counted down to −12 eV, or −17 for Ta 5d. A shell may have gaps between its marks, so its centre is a mean and needn't be a level. Weight in a distant band can pull a mark far out, and the centre too.", "Densities of states are of both spins, and are converged to about 5%, except beside narrow peaks and in dips. Those at the Fermi level are averaged over about 0.1 eV, so beside a steep edge they take in its tail.", "The rest of the states lies in shells that aren't named, such as most elements' outer s, or in no orbital, as between the atoms. Most metals' empty p shells aren't projected on, so their neighbours' counts and shares take in part of that weight.", "These states are calculated without spin–orbit coupling, which would split Ta 5d.", "The remaining notes are on the crystal's structure and ground state.", "r²SCAN puts the magnetic metals Cr, Fe and Co too low in energy beside many of their compounds, so one that has been made can seem unstable, most of all where that element is among its competing phases.", "r²SCAN can give a metal moments that are too large, or that the real one lacks, and can choose the wrong order."], "values": {"filled_shells": {"Ta 5d": {"electrons_per_atom": 3.9, "centre_eV": -3.22, "lower_mark_eV": -5.2, "upper_mark_eV": -1.2}, "Fe 3d": {"electrons_per_atom": 6.7, "centre_eV": -2.74, "lower_mark_eV": -4.8, "upper_mark_eV": -1.0}, "Ru 4d": {"electrons_per_atom": 7.4, "centre_eV": -3.03, "lower_mark_eV": -5.1, "upper_mark_eV": -1.1}}, "states_at_the_fermi_level_per_eV_per_atom": 0.24, "mean_states_per_eV_per_atom_in_ranges_from_the_fermi_level": {"−1.5 to 0 eV": 0.91, "−0.3 to 0 eV": 0.36, "0 to 0.3 eV": 0.24, "0 to 1.5 eV": 0.92}, "shares_at_the_fermi_level_percent": {"Fe 3d": 31, "Ru 4d": 29, "Ta 5d": 18, "the rest": 23}, "states_at_the_fermi_level_per_eV_per_atom_of_its_element": {"Ta 5d": 0.17, "Fe 3d": 0.15, "Ru 4d": 0.28}}, "structure": {"cell": {"a": 3.064, "c": 5.886}, "sites": [["Ta", "1a", 0, 0, 0], ["Fe", "1a", 0, 0, 0.4804], ["Fe", "1b", 0.5, 0.5, 0.257], ["Ru", "1b", 0.5, 0.5, 0.7399]], "relaxed_in": "r²SCAN", "starting_structure": "a calculated one from the Alexandria database"}, "ground_state": {"method": "r²SCAN", "program": "our DFT code", "energy_above_hull_meV_per_atom": 52, "magnetic_order": "ferromagnetic"}, "notes_on_the_results": {"notes": ["Within 1.5 eV of the Fermi level the density of states, per eV and atom and averaged over about 0.1 eV, is highest (1.65) at the lower end of that range. Within 1.5 eV of the Fermi level it is lowest (0.23) at −0.05 eV."]}, "run_times": {"this_property": ["Our DFT code, r²SCAN single point with density of states (4 atoms, 864 k-points, 4,851-point k-mesh for the density of states, spin-polarised): 1.7 min on 4 vCPUs (Intel Xeon)."]}}